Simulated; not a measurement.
{"property": "how strain changes a hop's barrier", "host": "zinc-blende InP", "formula": "InP", "defect": "As on a site of P paired with a vacancy of P", "symbol": "As_P–v_P", "method": "Plane-wave PAW DFT, in a supercell of 256 sites with one k-point away from Γ, Gaussian smearing of 0.01 eV and no symmetry, at 0 K and without vibrations, dispersion or spin–orbit coupling. The starts are the lowest form and the highest saddle of the lowest path for long-range travel that a search with elastic bands had found in r²SCAN, without strain and with an older build. That path keeps the vacancy within 5.8 Å of the guest. r²SCAN relaxed the atoms to 0.005 eV/Å without strain, and to 0.01 at each strain of the series. The saddle, to twice those forces, came from a minimum-mode search that tested its curvature and order once but not its ends, and was mostly followed by relaxations across that mode and our own Newton steps along it. HSE06, PBEsol and DD-r²SCAN each moved the atoms again, without strain. Each method has its own lattice and elastic constants, and its cutoff's middle is 450 eV in r²SCAN, 390 eV in HSE06, 390 eV in PBEsol and 450 eV in DD-r²SCAN. DD-r²SCAN is a dielectric-dependent global hybrid on r²SCAN, whose 10.3% of exact exchange is the inverse of r²SCAN's optical permittivity. Each relaxed cell was searched for lower electronic states. A strained one starts from the unstrained structure and magnetic order, so another form may come lower under strain. Dipoles come from the stress less the perfect supercell's, averaged over the defect's own symmetry. Charged formation energies have Kumagai and Oba's correction, with r²SCAN's static permittivity and its slope in the strain. Their dipoles take the band edge's own slope, in place of the program's estimated offset. A barrier is a plain difference of energies.", "known_error": "This kind missed its check against measurements. The main methods missed five measured migration volumes, all small, by 93% of their mean size on average. Only one was in a host with a gap, germanium, where r²SCAN has the right sign but over twice the size. No saddle's anisotropy was checked. A migration volume can depend on the supercell's size, mostly in oxides and Ge. In r²SCAN a larger supercell changed 13 of 77 migration volumes by over 10% and 0.5 Å³, with a median of 19% among those. Ten of them were among the 32 in oxides, and two among the five in Ge.", "definitions": "Strain and stress are positive in tension. The conventional cell's a lies along x and its b in the plane of x and y, and tensors are listed as xx, yy, zz, yz, xz and xy. The elastic dipole is minus the formation energy's slope in the strain, with the atoms' chemical potentials fixed. The relaxation volume is that energy's slope in the pressure, where 1 Å³ is 6.24 meV/GPa. It's the crystal's change of volume at a fixed number of sites. An atom's listed neighbours are only its nearest, and may leave out bonds that are over about a tenth longer. So these volumes and the series leave out the new site that a vacancy's atom may take elsewhere, which its formation volume and enthalpy would include. A charged defect's values depend on where its electrons go, and have the Fermi level tied to the valence band's top unless they name the conduction band. Where a strain splits either edge, dipoles and slopes take its mean. The barrier is the saddle's energy over the lowest form's, which needn't lie beside it, and leaves out the defect's formation. The migration dipole is the saddle's less the mean over the lowest form's orientations, and a positive migration volume means that pressure raises the barrier. Under biaxial strain the crystal is a film on the named plane with a free face, and under uniaxial stress a bar along the named direction with free sides, both by linear elasticity. Slopes are for the printed orientation under each equivalent plane or direction. The series takes at each sign the one that lowers the energy most, as if the defect could turn, and does so for the form and the saddle separately, so it gives the easiest copy of this hop, which needn't be enough for long-range travel. The barrier's slopes hold only while a strain splits the lowest form's orientations by less than kT.", "notes": ["Another saddle on the path lay within 0.15 eV of this one, and could become the highest under strain.", "Another form lay within 0.15 eV of the lowest, and could fall below it under strain.", "This charge needn't be the stable one at a given Fermi level.", "PBEsol has no value for the saddle, since an atom moved 0.49 Å from r²SCAN's structure.", "At a volume change of -1.5% in r²SCAN, the saddle may have changed its form, as an atom moved 0.46 Å.", "At a biaxial strain of -2% in r²SCAN, the saddle may have changed its form, as an atom moved 0.52 Å.", "At a biaxial strain of -1% in r²SCAN, the saddle may have changed its form, as an atom moved 0.49 Å."], "host_crystal": {"space_group": "F-43m", "a_b_c_Å": {"r²SCAN": [5.907, 5.907, 5.907], "HSE06": [5.902, 5.902, 5.902], "PBEsol": [5.878, 5.878, 5.878], "DD-r²SCAN": [5.892, 5.892, 5.892]}, "volume_per_atom_Å3": {"r²SCAN": 25.76, "HSE06": 25.7, "PBEsol": 25.39, "DD-r²SCAN": 25.57}, "bulk_modulus_GPa": {"r²SCAN": 68, "HSE06": 69, "PBEsol": 67, "DD-r²SCAN": 71}, "elastic_constants_in_r²SCAN_GPa": {"C11": 98, "C12": 53, "C44": 46}, "band_gap_eV": {"r²SCAN": 1.03, "HSE06": 1.36, "PBEsol": 0.57, "DD-r²SCAN": 1.53}, "gap_under_pressure_meV_per_GPa": {"r²SCAN": 85.5, "HSE06": 88.5, "PBEsol": 80.2, "DD-r²SCAN": 87.7}}, "lowest_form": {"charge": -1, "net_spin_μB": 0, "structure_in_r²SCAN": {"point_group_within_0.04_Å": "m", "in_words": "One As has 4 In at 2.63 to 2.81 Å, and lies 0.38 Å from a site of P, which in the perfect crystal has 4 neighbours at a mean 2.56 Å. A site of P, which in the perfect crystal has 4 neighbours at a mean 2.56 Å, is empty, with 4 In at 2.17 to 2.25 Å from its middle. The host's other largest moves are In by 0.66 Å, In by 0.56 Å, In by 0.56 Å and In by 0.52 Å.", "nearest_atoms_Å": ["As -1.35 -1.35 0.06", "In 0.33 0.33 1.56", "In 2.44 0.26 -1.64", "In 0.26 2.44 -1.64", "In 2.47 2.47 1.54", "In -0.09 -3.02 -1.54", "In -3.02 -0.09 -1.54", "In -2.96 -2.96 1.44"]}, "Bader_charges_and_volumes_in_r²SCAN": "As -0.84 e and 33.0 Å³; the perfect host's In +0.98 e and 21.6 Å³; the perfect host's P -0.98 e and 30.0 Å³", "elastic_dipole_eV": {"r²SCAN": [-12.4, -12.4, -1.2, 0.3, 0.3, 0.0], "HSE06": [-12.4, -12.4, -0.7, 0.3, 0.3, 0.0], "PBEsol": [-12.7, -12.7, -2.7, 0.3, 0.3, 0.0], "DD-r²SCAN": [-12.9, -12.9, -1.1, 0.3, 0.3, 0.0]}, "relaxation_volume_Å3": {"r²SCAN": -20.4, "HSE06": -19.7, "PBEsol": -22.4, "DD-r²SCAN": -20.2}, "relaxation_volume_with_the_Fermi_level_at_the_conduction_band_Å3": {"r²SCAN": -34.1, "HSE06": -33.9, "PBEsol": -35.3, "DD-r²SCAN": -34.3}}, "saddle": {"charge": -1, "net_spin_μB": 0, "structure_in_r²SCAN": {"point_group_within_0.04_Å": "1", "in_words": "One As has 4 In at 2.61 to 2.65 Å, and lies on a site of P, which in the perfect crystal has 4 neighbours at a mean 2.56 Å. One P lies between the sites, with 3 In at 2.54 to 2.63 Å and 1 In at 2.95 Å. A site of P, which in the perfect crystal has 4 neighbours at a mean 2.56 Å, is empty, with 3 In at 2.10 to 2.32 Å and 1 In at 2.88 Å from its middle. A site of P, which in the perfect crystal has 4 neighbours at a mean 2.56 Å, is empty, with 1 In at 2.00 Å, 1 In at 2.25 Å, 1 In at 2.67 Å and 1 In at 3.30 Å from its middle. The host's other largest moves are In by 0.80 Å, In by 0.56 Å, In by 0.47 Å and In by 0.45 Å.", "nearest_atoms_Å": ["P 1.14 0.17 0.79", "As -2.39 -1.01 -1.25", "In -0.53 -2.28 2.79", "In -1.01 1.02 -0.26", "In -0.91 3.06 -2.41", "In 1.89 -2.30 0.33", "In 2.11 2.90 0.23", "In 2.16 0.59 3.13", "In -0.86 -2.53 -2.72", "In -3.91 0.43 -2.81", "In -3.85 -2.57 0.29", "In 2.38 0.22 -2.79"]}, "Bader_charges_and_volumes_in_r²SCAN": "As -0.87 e and 32.2 Å³; P -0.90 e and 28.8 Å³", "elastic_dipole_eV": {"r²SCAN": [1.1, -10.2, -8.1, 3.6, 3.7, -1.1], "HSE06": [1.5, -10.2, -7.6, 3.9, 3.8, -1.3], "DD-r²SCAN": [1.3, -10.6, -8.2, 3.9, 3.9, -1.2]}, "relaxation_volume_Å3": {"r²SCAN": -13.5, "HSE06": -12.6, "DD-r²SCAN": -13.2}, "relaxation_volume_with_the_Fermi_level_at_the_conduction_band_Å3": {"r²SCAN": -27.2, "HSE06": -26.7, "DD-r²SCAN": -27.2}}, "hop": {"largest_moves_between_its_ends": "P by (0.8, 1.8, -1.4) Å", "barrier_eV": {"r²SCAN": 2.16, "HSE06": 2.21, "DD-r²SCAN": 2.27}, "migration_dipole_eV": {"r²SCAN": [9.8, -1.5, 0.5, 3.6, 3.7, -1.1], "HSE06": [10.0, -1.7, 0.9, 3.9, 3.8, -1.3], "DD-r²SCAN": [10.2, -1.6, 0.8, 3.9, 3.9, -1.2]}, "migration_volume_Å3": {"r²SCAN": 6.9, "HSE06": 7.1, "DD-r²SCAN": 7.1}, "slopes_of_the_barrier": {"meV_per_%_of_biaxial_strain": {"(0 0 1)": {"r²SCAN": -77, "HSE06": -74, "DD-r²SCAN": -78}, "(0 1 0)": {"r²SCAN": -120, "HSE06": -127, "DD-r²SCAN": -128}, "(1 0 0)": {"r²SCAN": 117, "HSE06": 115, "DD-r²SCAN": 120}}, "meV_per_%_of_strain_under_uniaxial_stress": {"[1 1 0]": {"r²SCAN": -28, "HSE06": -23, "DD-r²SCAN": -27}, "[1 -1 0]": {"r²SCAN": -49, "HSE06": -50, "DD-r²SCAN": -50}, "[1 0 -1]": {"r²SCAN": -22, "HSE06": -25, "DD-r²SCAN": -24}, "[0 1 1]": {"r²SCAN": 21, "HSE06": 17, "DD-r²SCAN": 21}, "[0 1 -1]": {"r²SCAN": 95, "HSE06": 97, "DD-r²SCAN": 98}, "[1 0 1]": {"r²SCAN": -97, "HSE06": -101, "DD-r²SCAN": -103}}}, "classical_rates_with_an_assumed_prefactor_of_1e13_per_s": {"at_400_°C": {"log10_of_hops_per_s": {"r²SCAN": -3.2, "HSE06": -3.5, "DD-r²SCAN": -4.0}, "factor_at_1_GPa_of_pressure": {"r²SCAN": 0.48, "HSE06": 0.46, "DD-r²SCAN": 0.47}, "range_of_the_methods_in_decades": 0.8}}}, "agreement_of_the_methods": "Each of the defect's volumes and slopes has 3 to 4 methods. Of the 14 that aren't close to zero, they agree on every sign, and their range is a median 5% of the largest size.", "series_in_r²SCAN": {"hydrostatic_pressure": {"volume_change_%": [-1.5, 0.0, 1.5], "pressure_GPa": [1.06, 0.0, -0.99], "lowest_form": {"mean_distance_from_As_to_its_4_nearest_In_Å": [2.671, 2.686, 2.7], "mean_distance_from_an_empty_site_of_P_to_its_neighbours_Å": [2.182, 2.207, 2.235]}, "saddle": {"mean_distance_from_As_to_its_4_nearest_In_Å": [2.607, 2.623, 2.637], "mean_distance_from_an_empty_site_of_P_to_its_neighbours_less_any_that_has_left_its_site_Å": [2.417, 2.471, 2.502]}, "barrier_eV": [2.192, 2.159, 2.111]}, "biaxial_strain_on_(0 0 1)_unless_another_is_named": {"strain_%": [-2.0, -1.0, 0.0, 1.0, 2.0], "stress_GPa": [-1.98, -0.96, 0.0, 0.9, 1.75], "volume_change_per_unit_strain": 0.91, "lowest_form": {"plane": ["(0 0 1)", "(0 0 1)", null, "(0 1 0)", "(0 1 0)"], "mean_distance_from_As_to_its_4_nearest_In_Å": [2.666, 2.676, 2.686, 2.694, 2.703], "mean_distance_from_an_empty_site_of_P_to_its_neighbours_Å": [2.193, 2.199, 2.207, 2.227, 2.247]}, "saddle": {"plane": ["(1 0 0)", "(1 0 0)", null, "(0 1 0)", "(0 1 0)"], "mean_distance_from_As_to_its_4_nearest_In_Å": [2.602, 2.61, 2.623, 2.628, 2.634], "mean_distance_from_an_empty_site_of_P_to_its_neighbours_less_any_that_has_left_its_site_Å": [2.413, 2.428, 2.471, 2.492, 2.514]}, "barrier_eV": [2.131, 2.159, 2.159, 2.105, 2.026]}, "uniaxial_stress_along_[1 1 0]_unless_another_is_named": {"strain_%": [-1.0, 0.0, 1.0], "stress_GPa": [-0.94, 0.0, 0.91], "volume_change_per_unit_strain": 0.45, "lowest_form": {"direction": ["[1 1 0]", null, "[0 1 1]"], "mean_distance_from_As_to_its_4_nearest_In_Å": [2.679, 2.686, 2.693], "mean_distance_from_an_empty_site_of_P_to_its_neighbours_Å": [2.204, 2.207, 2.216]}, "saddle": {"direction": ["[0 1 -1]", null, "[1 0 1]"], "mean_distance_from_As_to_its_4_nearest_In_Å": [2.618, 2.623, 2.626], "mean_distance_from_an_empty_site_of_P_to_its_neighbours_less_any_that_has_left_its_site_Å": [2.463, 2.471, 2.481]}, "barrier_eV": [2.142, 2.159, 2.102]}}, "run_times": ["r²SCAN relaxation and search for lower states of the perfect supercell, in the DFT code (256 atoms): 167 s on 32 vCPUs (AMD EPYC).", "r²SCAN relaxation and search for lower states, in the DFT code (255 atoms): 436 s on 32 vCPUs (AMD EPYC 9755).", "r²SCAN relaxations and searches for lower states under strain of the perfect supercell, in the DFT code, 8 runs (256 atoms): 262 to 556 s each on 32 vCPUs (AMD EPYC).", "r²SCAN relaxations and searches for lower states under strain, in the DFT code (255 atoms): 2,948 s on 32 vCPUs (Intel Xeon).", "r²SCAN saddle search and search for lower states, in the DFT code (255 atoms): 2,091 s on 32 vCPUs (AMD EPYC 9755).", "r²SCAN saddle searches and searches for lower states under strain, in the DFT code (255 atoms): 7,509 s on 32 vCPUs (AMD EPYC 9755).", "HSE06 relaxation and search for lower states of the perfect supercell, in the DFT code (256 atoms): 72 s on one H200.", "HSE06 relaxation and search for lower states, in the DFT code (255 atoms): 78 s on one H100.", "HSE06 saddle search and search for lower states, in the DFT code (255 atoms): 113 s on one H100.", "PBEsol relaxation and search for lower states of the perfect supercell, in the DFT code (256 atoms): 129 s on 32 vCPUs (AMD EPYC).", "PBEsol relaxation and search for lower states, in the DFT code (255 atoms): 212 s on 32 vCPUs (AMD EPYC 9755).", "PBEsol saddle search and search for lower states, in the DFT code (255 atoms): 1,276 s on 32 vCPUs (AMD EPYC 9755).", "DD-r²SCAN relaxation and search for lower states of the perfect supercell, in the DFT code (256 atoms): 83 s on one H200.", "DD-r²SCAN relaxation and search for lower states, in the DFT code (255 atoms): 106 s on one H100.", "DD-r²SCAN saddle search and search for lower states, in the DFT code (255 atoms): 146 s on one H100."]}